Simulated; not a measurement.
{"what": "the Si 2p and N 1s XPS lines at a defect", "defect": "a dangling bond on Si, backed by three Si (a centre of the Pb family)", "place": "1.0 Å into the Si from interface 1, Si(001) under nitrided SiO₂", "stack": "nitrided SiO₂ on Si(001)", "series": ["XPS lines: the dangling bonds of one stack, in a stack of nitrided SiO₂ on Si(001)"], "model": "The clean cell has 262 atoms and is 12.2 × 12.2 Å in the plane. It repeats 18 Å of Si and 12 Å of amorphous SiO₂, with no vacuum. In the plane the Si has r²SCAN's lattice constant (a = 5.444 Å). The film is one small, fully bonded network of about 2.3 g/cm³, which stands in for the glass. It has six N atoms near interface 1 and three near interface 2, but its band edges and permittivity are taken as the pure oxide's. The channel's atoms with one, two and three bonds to O or N number 4, 4 and 2 at interface 1, and 4, 6 and 1 at interface 2. The cell is one of 48 networks that were annealed by switching bonds under a model of springs, with five H atoms on chosen sorts of site. The learned potential PET-MAD relaxed the lowest, and r²SCAN chose among eight for a low energy, a clean gap, a small field in the channel and a usual density. The cell was aged until 47 anneals and pushes with PET-MAD proposed nothing that r²SCAN put 0.01 eV lower. r²SCAN then relaxed its atoms and its period. A real interface has many local structures, and this is only one.", "method": "XPS binding energies by ΔSCF in VASP 6.6.1, with plane waves to 420 eV and PAW potentials, in the screened hybrid HSE06, the meta-GGA r²SCAN and the GGA PBEsol, each self-consistent. A binding energy is the total energy with one core electron taken from one atom, less the ground state's, with the atoms held. The valence electrons relax about the hole. The hole is spherical and has no spin, and the other core electrons are frozen, so there are no multiplets, spin–orbit splittings, satellites or widths. The structures were relaxed beforehand in our DFT code's HSE06. The runs have the one k-point (¼, ¼, ¼). The electron leaves the cell, and the hole's periodic images are removed by this study's own solution of Komsa and Pasquarello's model, with the layers' calculated optical permittivities. That leaves a lone hole at its nearest interface, with the thick layer on each side going on for ever, and with any layer of under 8.5 Å between them as it is. No layer has free carriers. The defect has the lowest form that a search found near its site, from starts that were built by rule or proposed by learned potentials. It's named as it was built, and its bonds show what it became. Only a few of the added and near atoms have a hole. Most near ones were picked for a bond to an added atom or for the largest change of their potential in our DFT code, so they aren't typical. Each charge has the spin that a search for lower electronic states found in our DFT code, and keeps it with the hole. Of the charges that stayed at the defect, those given are up to three that HSE06 has lowest as the Fermi level crosses the gap of Si, with the one at its top, and the neutral one of a bare O vacancy. None under −4 was tried, and those over +4 only for some impurities and added protons. The defect's own images are removed by that model too, with static permittivities, and its cell is lined up with the clean stack at the far atoms. The PAW files are H, N, O and Si_GW. VASP's warning from BRMIX comes once, as a charged cell's run starts from neutral atoms' densities, and is harmless there. Where mixing didn't settle, a run went on by direct minimisation, and any error from FEXCP is that first try's.", "known_errors": "Against measurements, this study's HSE06 values (r²SCAN's at metals) were off on average by 0.32 eV (28.4%) in 55 shifts of atoms at interfaces or defects (with the right sign in 50 of the 51 of 0.3 eV or more), 0.33 eV (12.1%) in 16 shifts between layers (with the right sign in 16 of the 16 of 0.3 eV or more) and 0.42 eV (42% of a typical shift of 1 eV) in 38 lines counted from another element's or from a metal's Fermi level. Our marks are 25% with nine right signs in ten for each of the first two groups, and 0.5 eV for the third. By those, the first misses. Without GeO₂'s values, whose miss led us to change Ge's PAW file, the first group was 0.29 eV (26.6%) off, and the first misses. 49 more measured values have no calculated one. A measured peak's assignment to a bonding is itself often inferred, and some were measured on another shell, as Ga's and Ge's 3d. Of the shifts in the first two groups, Si's 36 were 0.20 eV (10.8%) off. As a test of the frozen core, HSE06's shifts between gas molecules were set against all-electron ΔSCF in PySCF: Si 2p was, on average over 5 shifts, 0.26 eV (12%) too large; N 1s was, on average over 5 shifts, 0.07 eV (2%) off. In r²SCAN, a cell of twice the area moved six shifts in three clean stacks by up to 0.04 eV (4% of a shift of 1 eV), and a 4 × 4 mesh of k-points by up to 0.01. A shift between two layers includes this model's interface dipole. Its error can only be judged from the band offsets, which have the functional's own error too. Over this study's defects the size checks average 0.02, 0.03 and 0.07 eV at charges 0, ±1 and ±2 (about 9, 3 and 6% of the initial-state changes), though far-reaching forms have none. At ±3 and ±4, where few have one, the correction for the defect's images averages 0.4 eV (25%). No higher charge has one, so those are the least sure. ", "notes": ["An unpaired electron splits the lines of the atoms that it lies on, and the values are of the mean.", "No value is given where it wasn't run, as r²SCAN's hole had drawn electrons into an empty level. That is so in HSE06 for Si130 in charge 0.", "No value is given where the hole pulls an empty level under the filled ones, and draws electrons into it, which sudden photoemission need not do. That is so in r²SCAN and PBEsol for Si130 in charge 0."], "conventions": "A shift is positive where the binding energy is higher, and counts from a layer's mean line in the clean stack: Si 2p from that of the Si. A mean line is that of the layer's regular inner atoms, with their mean initial state and the mean screening of up to three of them. A shift's initial-state part is that of the core's Kohn–Sham level in the ground state, and its final-state part is the rest, which comes from how the hole is screened. Each binding energy is calculated as a difference from the same line in a gas, and put on an absolute scale by the measured Si 2p at 107.3 eV in SiH₄ (as given in Ozaki, arXiv:1607.05544, 2016) and N 1s at 405.56 eV in NH₃ (as given in Huang, J. Chem. Theory Comput., 20, 7990, 2024). A shift uses no measured value. The valence edge of Si is its bulk's, at the layer's middle in the clean stack, in each functional's own bands, and a crystal's includes spin–orbit coupling. Its distance from this cell's last filled level is our DFT code's, with r²SCAN's for PBEsol. A measurement from the Fermi level is higher by that level's height over the edge. An IAO charge is an atom's charge in our DFT code's intrinsic atomic orbitals, in HSE06, without the hole. Atoms keep their numbers in the clean stack. A depth counts from the plane that divides two layers, which an interface's own atoms can lie on either side of. Both interfaces are Si(001) under nitrided SiO₂. Added atoms follow the last. A change is an atom's binding energy with the defect, less its own in the clean stack. Places in Å count from the defect's centre, with z across the layers. A size check is what a cell of twice the area, relaxed again, would add to a line's initial-state part, going by the potential at that atom in our DFT code's HSE06. The values don't include it.", "mean_lines_of_the_clean_stack": [{"line": "Si 2p", "layer": "Si", "inner_atoms": 90, "of_which_a_hole_counts_in_the_mean": 1, "shift_eV": "the zero", "Si 2p binding energy from the valence edge of Si, eV": {"HSE06": 99.14, "r²SCAN": 99.28, "PBEsol": 99.6}, "standard_deviation_of_their_initial_state_shifts_in_PBEsol_eV": 0.07, "slope_of_the_layer's_initial_state_shifts_along_z_in_PBEsol_eV_per_nm": 0.01, "part of the line that is screening by the other layers, in the continuum model, eV": 0.02}, {"line": "Si 2p", "layer": "amorphous SiO₂", "inner_atoms": 15, "of_which_a_hole_counts_in_the_mean": 3, "shift_eV": {"HSE06": 4.03, "r²SCAN": 4.15, "PBEsol": 3.76}, "Si 2p binding energy from the valence edge of Si, eV": {"HSE06": 103.17, "r²SCAN": 103.43, "PBEsol": 103.36}, "standard_deviation_of_their_initial_state_shifts_in_PBEsol_eV": 0.15, "slope_of_the_layer's_initial_state_shifts_along_z_in_PBEsol_eV_per_nm": -0.05, "part of the line that is screening by the other layers, in the continuum model, eV": -0.24}], "the_same_atoms_in_the_clean_stack": [{"atom": "Si130", "place": "1.0 Å into the Si from interface 1", "bonds_angstrom": {"H132": 1.491, "Si120": 2.327, "Si111": 2.401, "Si131": 2.44}, "iao_charge": 0.02, "Si 2p shift, eV": {"HSE06": 0.27, "r²SCAN": 0.27, "PBEsol": 0.2}, "parts_of_PBEsol's_shift_eV": {"initial_state": -0.05, "final_state": 0.25}}, {"atom": "N140", "place": "2.1 Å into the amorphous SiO₂ from interface 1", "bonds_angstrom": {"Si176": 1.753, "Si131": 1.764, "Si160": 1.788}, "bond_angles_degrees": [118, 119, 122], "iao_charge": -1.1, "N 1s binding energy from the valence edge of Si, eV": {"HSE06": 397.78, "r²SCAN": 397.99, "PBEsol": 398.24}}], "with_the_defect": [{"charge": "0", "net_spin_moment_mu_B": 1, "hirshfeld_spins_in_dft's_HSE06": {"Si130": 0.6}, "Fermi levels at which our DFT code's HSE06 has it lowest of the charges that stayed at the defect, in eV over the valence edge of Si where that layer comes nearest, in a gap of 1.13 eV": [0.0, 1.04], "place": "1.0 Å into the Si from interface 1", "atoms_with_a_hole": [{"atom": "Si130", "which": "0.0 Å from the defect's centre", "place": "1.0 Å into the Si from interface 1", "bonds_angstrom": {"Si120": 2.302, "Si111": 2.37, "Si131": 2.416}, "bond_angles_degrees": [107, 121, 132], "iao_charge": -0.12, "size_check_eV": 0.0}, {"atom": "N140", "which": "3.4 Å from the defect's centre", "place": "2.1 Å into the amorphous SiO₂ from interface 1", "bonds_angstrom": {"Si176": 1.752, "Si131": 1.759, "Si160": 1.785}, "bond_angles_degrees": [119, 119, 122], "iao_charge": -1.1, "N 1s binding energy from the valence edge of Si, eV": {"HSE06": 397.78, "r²SCAN": 397.99, "PBEsol": 398.24}, "change_eV": {"HSE06": 0.0, "r²SCAN": 0.0, "PBEsol": -0.01}, "parts_of_PBEsol's_change_eV": {"initial_state": 0.01, "final_state": -0.02}, "size_check_eV": 0.0}], "near_atoms_angstrom": {"Si130": [0.0, 0.0, 0.0], "Si120": [-1.67, -0.55, -1.48], "Si111": [1.89, 0.64, -1.28], "Si131": [-0.26, -0.43, 2.36], "O195": [1.12, 2.55, 1.48], "O189": [1.14, -1.11, 2.85], "N140": [-0.49, 1.11, 3.17], "Si160": [-0.27, 2.66, 2.3], "O235": [1.45, -3.03, 1.1], "N141": [-1.51, -1.69, 2.79], "Si126": [-3.53, -0.91, -0.16], "Si109": [-1.05, -2.44, -2.74], "Si107": [-2.3, 1.31, -2.79], "Si101": [1.32, 2.47, -2.69], "Si102": [2.54, -1.15, -2.74], "Si165": [-3.05, -1.21, 2.14], "N142": [-1.5, 3.39, 1.31]}, "PBEsol's initial-state changes of the near atoms' lines, with no hole, eV": {"Si130 2p": 0.25, "Si120 2p": 0.06, "Si111 2p": 0.03, "Si131 2p": 0.07, "O195 1s": 0.05, "O189 1s": 0.03, "N140 1s": 0.01, "Si160 2p": -0.01, "O235 1s": -0.04, "N141 1s": 0.03, "Si126 2p": 0.0, "Si109 2p": 0.03, "Si107 2p": 0.0, "Si101 2p": 0.0, "Si102 2p": 0.0, "Si165 2p": 0.01, "N142 1s": 0.06}}, {"charge": "−1", "net_spin_moment_mu_B": 0, "Fermi levels at which our DFT code's HSE06 has it lowest of the charges that stayed at the defect, in eV over the valence edge of Si where that layer comes nearest, in a gap of 1.13 eV": [1.05, 1.13], "place": "1.0 Å into the Si from interface 1", "atoms_with_a_hole": [{"atom": "Si130", "which": "0.0 Å from the defect's centre", "place": "1.0 Å into the Si from interface 1", "bonds_angstrom": {"Si120": 2.3, "Si111": 2.38, "Si131": 2.407}, "bond_angles_degrees": [102, 115, 123], "iao_charge": -0.39, "Si 2p shift, eV": {"HSE06": -1.31, "r²SCAN": -1.28, "PBEsol": -1.11}, "parts_of_PBEsol's_shift_eV": {"initial_state": -1.04, "final_state": -0.07}, "change_eV": {"HSE06": -1.58, "r²SCAN": -1.55, "PBEsol": -1.31}, "parts_of_PBEsol's_change_eV": {"initial_state": -0.99, "final_state": -0.32}, "size_check_eV": -0.02}, {"atom": "N140", "which": "3.2 Å from the defect's centre", "place": "2.1 Å into the amorphous SiO₂ from interface 1", "bonds_angstrom": {"Si176": 1.736, "Si131": 1.778, "Si160": 1.79}, "bond_angles_degrees": [118, 121, 121], "iao_charge": -1.1, "N 1s binding energy from the valence edge of Si, eV": {"HSE06": 397.02, "r²SCAN": 397.25, "PBEsol": 397.58}, "change_eV": {"HSE06": -0.76, "r²SCAN": -0.74, "PBEsol": -0.67}, "parts_of_PBEsol's_change_eV": {"initial_state": -0.58, "final_state": -0.09}, "size_check_eV": -0.01}], "near_atoms_angstrom": {"Si130": [0.0, 0.0, 0.0], "Si120": [-1.42, -1.02, -1.5], "Si111": [2.01, 0.14, -1.27], "Si131": [-0.07, -0.91, 2.23], "O195": [1.36, 2.16, 1.45], "Si160": [-0.08, 2.15, 2.19], "N140": [-0.29, 0.62, 3.11], "O189": [1.34, -1.58, 2.76], "N142": [-1.31, 2.99, 1.28], "Si126": [-3.32, -1.37, -0.22], "Si107": [-2.11, 0.8, -2.84], "Si101": [1.53, 1.96, -2.72], "N141": [-1.32, -2.18, 2.73], "Si165": [-2.85, -1.68, 2.07], "Si128": [-1.15, 3.78, -0.27], "O230": [-3.13, -0.09, 2.47], "O235": [1.66, -3.53, 1.05]}, "PBEsol's initial-state changes of the near atoms' lines, with no hole, eV": {"Si130 2p": -0.99, "Si120 2p": -0.46, "Si111 2p": -0.46, "Si131 2p": -0.63, "O195 1s": -0.51, "Si160 2p": -0.42, "N140 1s": -0.58, "O189 1s": -0.5, "N142 1s": -0.44, "Si126 2p": -0.34, "Si107 2p": -0.38, "Si101 2p": -0.36, "N141 1s": -0.47, "Si165 2p": -0.38, "Si128 2p": -0.34, "O230 1s": -0.38, "O235 1s": -0.39}}], "agreement_of_the_functionals_on_the_changes": {"margin": 0.1, "all methods": {"on_each_atom's_sign": {"agree": 2, "disagree": 0, "too_close_to_tell": 1}, "on_each_pair's_order": {"agree": 3, "disagree": 0}}, "r²SCAN against HSE06": {"on_each_atom's_sign": {"agree": 2, "disagree": 0, "too_close_to_tell": 1}, "on_each_pair's_order": {"agree": 3, "disagree": 0}, "mean_difference": 0.0167, "mean_absolute_difference_as_percent_of_the_mean_size": 2.1, "mean_absolute_difference_in_changes_between_atoms_as_percent_of_their_mean_size": 1.9}, "PBEsol against HSE06": {"on_each_atom's_sign": {"agree": 2, "disagree": 0, "too_close_to_tell": 1}, "on_each_pair's_order": {"agree": 3, "disagree": 0}, "mean_difference": 0.117, "mean_absolute_difference_as_percent_of_the_mean_size": 15.8, "mean_absolute_difference_in_changes_between_atoms_as_percent_of_their_mean_size": 17.7}}, "median minutes for one hole on 32 CPUs, with each functional starting from the last one's orbitals": {"PBEsol": 5.2, "r²SCAN": 6.7, "HSE06": 25.4}, "run_times": ["single points of the ground state in VASP, in PBEsol, then r²SCAN, then HSE06, 3 runs (261 to 262 atoms): 2,719 to 4,970 s each on 32 vCPUs (AMD EPYC).", "single points with a core hole in VASP, in PBEsol, then r²SCAN, then HSE06, 9 runs (261 to 262 atoms): 1,858 to 2,991 s each on 32 vCPUs (AMD EPYC, Intel Xeon).", "single points with a core hole in VASP, in PBEsol, then r²SCAN (261 atoms): 1,683 s on 32 vCPUs (AMD EPYC)."]}